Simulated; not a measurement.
{"formula": "C12HNF10", "space_group": "C2", "property": "Bader charges", "method": {"name": "r²SCAN+rVV10, with Bader's analysis of the density", "program": "our DFT code", "known_error": "In our tests on over 100 crystals, our DFT code's and VASP's mean charges of an element differed by 0.01 e in the median, and by about 0.3 e at most, in perchlorates, where our DFT code's match a calculation with all the electrons."}, "notes": ["Sites are numbered by element in the order of the structure's list, and are given only where an element's atoms differ by 0.05 e or more.", "A Bader charge is not an oxidation state: in a salt it's usually smaller, and in an alloy it also counts how the atoms share the space.", "Our own script averages the atoms' charges, and gives any maximum of the density on a bond between two like atoms of a non-metal or metalloid to those atoms.", "The remaining notes are on the crystal's structure and ground state.", "In a crystal of molecules, the gap in r²SCAN+rVV10 was typically 35 to 45% narrower than by G₀W₀ in our tests."], "values": {"mean_charges_e": {"C": 0.62, "H": 0.47, "N": -1.28, "F": -0.66}, "charges_of_unlike_sites_e": {"C1": 0.55, "C2": 0.6, "C3": 0.6, "C4": 0.65, "C5": 0.66, "C6": 0.66}, "mean_basin_volumes_Å3": {"C": 7.8, "H": 3.9, "N": 12.7, "F": 14.7}}, "structure": {"cell": {"a": 20.983, "b": 5.926, "c": 4.289, "beta": 103.38}, "sites": [["C", "4c", 0.0566, 0, 0.9597], ["C", "4c", 0.0793, 0.793, 0.0967], ["C", "4c", 0.0957, 0.1087, 0.7832], ["C", "4c", 0.1369, 0.6973, 0.0534], ["C", "4c", 0.1538, 0.0169, 0.7413], ["C", "4c", 0.1743, 0.8082, 0.8739], ["H", "2a", 0, 0.2748, 0], ["N", "2a", 0, 0.1044, 0], ["F", "4c", 0.0458, 0.683, 0.2804], ["F", "4c", 0.076, 0.3087, 0.6497], ["F", "4c", 0.1567, 0.5001, 0.1899], ["F", "4c", 0.1889, 0.1249, 0.5671], ["F", "4c", 0.2289, 0.7152, 0.8261]], "relaxed_in": "r²SCAN+rVV10", "starting_structure": "a measured one from the Crystallography Open Database"}, "ground_state": {"method": "r²SCAN+rVV10", "program": "our DFT code", "energy_above_hull_meV_per_atom": 331, "magnetic_order": "none"}, "notes_on_the_results": {"notes": ["The remaining notes are on the crystal's structure and ground state.", "Its volume ends 6% smaller than in the measured structure from which it began. The calculation leaves out thermal and zero-point expansion."]}, "run_times": {"this_property": ["Our DFT code, r²SCAN+rVV10 single point with Bader charges (24 atoms, 160 k-points): 17 s on 16 vCPUs (AMD EPYC)."]}}